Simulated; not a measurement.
{"formula": "K4IBr3", "space_group": "Cmmm", "property": "relaxed structure and formation energy", "method": {"name": "r²SCAN+rVV10", "program": "dft"}, "notes": ["A learned potential took the relaxation's first steps, and DFT finished it. No distortion of lower symmetry was looked for, except any that an order of spins or orbitals brings, so the crystal may be unstable against one.", "The values with spin–orbit coupling rest on a further run, with no atom moved. All the others leave it out.", "The hull is built from a list of measured and predicted phases of these elements, in the same method. Most of those were relaxed by a learned potential and then loosely by DFT, which in a few left the potential's cell as it was.", "A label such as K1 counts that element's sites, in the structure's order.", "The formation energy is relative to bcc K, solid I₂ and solid Br₂.", "Our list of phases has no other structure of this formula, so none was compared.", "The gap of a halide in r²SCAN+rVV10 is typically 25 to 35% too narrow, by our tests.", "With spin–orbit coupling a gap in r²SCAN+rVV10 is usually too narrow, so it needn't be nearer the real one than the gap without."], "values": {"formation_energy_eV_per_atom": -1.9, "energy_above_hull_meV_per_atom": 8, "cohesive_energy_eV_per_atom": 3.1, "band_gap_eV": 4.57, "gap_is_direct": true, "least_direct_gap_eV": 4.57, "density_g_per_cm3": 2.94, "volume_Å3_per_atom": 36.97, "magnetic_order": "none", "formation_energy_with_spin_orbit_eV_per_atom": -1.894, "band_gap_with_spin_orbit_eV": 4.35, "least_direct_gap_with_spin_orbit_eV": 4.35, "dimensions_of_bonding": 3, "is_polar": false, "nearest_neighbours_Å": {"K–Br": 3.25, "K–I": 3.41}, "neighbours": {"K1": "4 Br (2 at 3.25 and 2 at 3.33 Å) and 2 I at 3.41 Å [KBr₄I₂ octahedron]", "K2": "5 Br (1 at 3.25 and 4 at 3.33 Å) and 1 I at 3.41 Å [KBr₅I octahedron]", "I": "6 K at 3.41 Å", "Br1": "6 K at 3.25 Å", "Br2": "6 K at 3.33 Å"}, "lowest_mixture_of_other_formulas": [{"formula": "KBr", "space_group": "Fm-3m", "share_of_atoms": 0.75, "formation_energy_eV_per_atom": -1.979, "structure_is_from": "the Materials Project"}, {"formula": "KI", "space_group": "Fm-3m", "share_of_atoms": 0.25, "formation_energy_eV_per_atom": -1.693, "structure_is_from": "the Materials Project"}], "energy_above_that_mixture_meV_per_atom": 8}, "structure": {"cell": {"a": 9.424, "b": 13.326, "c": 4.71}, "sites": [["K", "4g", 0.2378, 0, 0], ["K", "4j", 0, 0.2441, 0.5], ["I", "2c", 0.5, 0, 0.5], ["Br", "2d", 0, 0, 0.5], ["Br", "4e", 0.25, 0.25, 0]], "relaxed_in": "r²SCAN+rVV10", "before_relaxation": {"source": "a calculated one from the Alexandria database", "space_group": "Cmmm", "cell": {"a": 9.726, "b": 13.639, "c": 4.768}, "sites": [["K", "4g", 0.2375, 0, 0], ["K", "4j", 0, 0.2445, 0.5], ["I", "2c", 0.5, 0, 0.5], ["Br", "2d", 0, 0, 0.5], ["Br", "4e", 0.25, 0.25, 0]]}}, "notes_on_the_results": {"notes": ["The relaxed crystal is itself among the listed phases, one from Alexandria.", "No moments survive from a start with parallel spins.", "The band gap is direct, at Γ."], "on_the_method": {"known_error": "On compounds with a large volume per atom in our tests, it missed measured formation enthalpies by 0.06 eV per atom and volumes by 1.7% on average. Its competing phases and elements may have used any of our builds. Put on one zero, their energies agreed within 0.13 meV per atom in nine of ten, but about one magnetic run in fifty ended in another state."}}, "run_times": {"relaxation_and_ground_state": ["The learned potential PET-MAD, first guess at the structure, which DFT may not use (8 atoms): 9 s on 4 vCPUs (AMD EPYC).", "r²SCAN+rVV10 single point, 2 runs (8 atoms): 5 s (24 k-points) and 9 s (32 k-points, spin-polarised) on 4 vCPUs (AMD EPYC).", "r²SCAN+rVV10 relaxation (8 atoms, 32 k-points, 5 steps): 10 s on 4 vCPUs (AMD EPYC).", "r²SCAN+rVV10 relaxation (8 atoms, 120 k-points, 2 steps): 7 s on 16 vCPUs (Intel Xeon).", "r²SCAN+rVV10 single point with band energies (8 atoms, 32 k-points, bands at 79 k-points): 8 s on 16 vCPUs (Intel Xeon).", "r²SCAN+rVV10 single point with band energies (8 atoms, 32 k-points, bands at 5 k-points): 6 s on 4 vCPUs (AMD EPYC).", "r²SCAN+rVV10+SOC single point with band energies, 2 runs (8 atoms, 24 k-points): 4 s (with a search for the band edges over many further k-points) and 5 s (bands at 11 k-points) on 16 vCPUs.", "Together these used 9.0 vCPU-minutes."]}}